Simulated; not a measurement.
{"formula": "LaAgO3", "space_group": "Pbcm", "property": "refractive index and optical absorption", "method": {"name": "r²SCAN by independent particles, moved to HSE06's gap, without excitons, local fields, phonons or spin–orbit coupling", "program": "dft", "known_error": "In our tests on 54 crystals with direct gaps over 1.2 eV, it missed the refractive index measured below the gap by 3% on average, while Abbe numbers were about a quarter too high, and absorption near the edge was often only half the measured."}, "notes": ["r²SCAN misplaces the f levels of La, so the transitions from or to them are unreliable.", "If this gap lies between the filled and the empty d levels of Ag, excitations within that shell can absorb light far below it.", "The onsets share the error of HSE06's gap. In our one test on a compound with trivalent Cu, Ag or Au, the mixed-valent AgO, HSE06's gap was a few tenths of an eV narrower than the measured one, though it often overstates other metals' gaps between d levels.", "Coordinates of k are in the reciprocal axes of the conventional cell.", "The remaining notes are on the crystal's structure and ground state.", "In our tests on oxides and fluorides of Cu or Ag that is beyond divalent, the gap in r²SCAN was typically 45 to 65% narrower than HSE06's, which may itself be too wide."], "caution": "The crystal's structure or ground state is in some doubt; see the notes after the results.", "structure": {"cell": {"a": 4.018, "b": 13.094, "c": 5.7}, "sites": [["Ag", "4d", 0.0773, 0.1721, 0.25], ["La", "4d", 0.2623, 0.9182, 0.25], ["O", "4c", 0.8305, 0.25, 0], ["O", "8e", 0.255, 0.0796, 0.0068]], "relaxed_in": "r²SCAN", "starting_structure": "a calculated one from the Open Quantum Materials Database"}, "values": {"refractive_index_at_long_wavelengths": 2.36, "electronic_permittivity": 5.58, "refractive_index_at_589_nm": 2.56, "refractive_index_at_589_nm_by_polarisation": {"along a": 2.31, "along b": 2.49, "along c": 2.84}, "birefringence_at_long_wavelengths": 0.402, "birefringence_at_589_nm": 0.534, "abbe_number": null, "onset_of_direct_absorption_at_1_per_μm_eV": 2.84, "onset_above_band_gap_eV": 0.1, "onset_of_direct_absorption_at_10_per_μm_eV": 3.14, "direct_absorption_at_589_nm_per_μm": 0, "efficiency_of_an_ideal_solar_cell_0.5_μm_thick_by_direct_absorption_percent": 6.5}, "ground_state": {"method": "r²SCAN", "program": "dft", "energy_above_hull_meV_per_atom": 0, "magnetic_order": "none"}, "notes_on_the_results": {"notes": ["Every transition is moved up by 1.18 eV, which makes the least direct gap 2.74 eV, as in HSE06. That is also its band gap.", "The transition across r²SCAN's least direct gap, at a point near k = (0, 0, 0.32), is forbidden or nearly so: its Kane energy 2|p|²/m is under 0.01 eV. The first transition at that point whose mean Kane energy is 1 eV or more lies 1.49 eV higher.", "Some polarisation reaches 1 per μm at 2.78 eV, and at 2.96 eV all of them do, a spread of 0.18 eV. By axis, it is first reached at 2.96 eV along a, 2.94 eV along b and 2.78 eV along c.", "Up to 10 eV, the mean ε₂, smoothed, has peaks of 6.7 at 3.5 eV, 6.5 at 4.0 eV, 6.8 at 4.9 eV and 3.8 at 8.2 eV.", "The mean index rises by 0.2066 from 656 to 486 nm, for an Abbe number of 7.5, which doesn't count, since the crystal absorbs at or near those wavelengths.", "Sunlight (AM1.5G) offers 3.6 mA/cm² above the band gap of 2.74 eV, of which a film 500 nm thick on a mirror, with no reflection at its front, absorbs 2.9. With only the radiative loss of a perfect absorber with that gap, a film's efficiency would be 6.5%.", "In hindsight, the test on AgO probably shows no error of HSE06's.", "The remaining notes are on the crystal's structure and ground state.", "Learned potentials relaxed some other structures of this formula and put them higher, and DFT didn't calculate them, so one may still be lower."]}, "run_times": {"this_property": ["HSE06 single point with band energies (20 atoms, 32 k-points, bands at 6 k-points): 34 s on 16 vCPUs (AMD EPYC).", "r²SCAN single point with independent-particle optics, 2 runs (20 atoms, 64 k-points): 29 s (1 k-point for the optics, 78 empty bands) and 12 min (111 empty bands) on 4 vCPUs (AMD EPYC).", "Together these used 59 vCPU-minutes."]}}